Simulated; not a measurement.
{"formula": "Ba3In2TeO9", "space_group": "P-3m1", "property": "relaxed structure and formation energy", "method": {"name": "r²SCAN", "program": "dft", "known_error": "On oxides and halides in our tests, it missed measured formation enthalpies by 0.07 eV per atom and volumes by 1% on average. Its competing phases and elements may have used one too. Put on one zero, their energies agreed within 0.13 meV per atom in nine of ten, but about one magnetic run in fifty ended in another state."}, "notes": ["A learned potential took the relaxation's first steps, and DFT finished it. No distortion of lower symmetry was looked for, except any that an order of spins or orbitals brings, so the crystal may be unstable against one.", "The values with spin–orbit coupling rest on a further run, with no atom moved. All the others leave it out.", "The hull is built from a list of measured and predicted phases of these elements, in the same method. Most of those were relaxed by a learned potential and then loosely by DFT, which in a few left the potential's cell as it was.", "A label such as Ba1 counts that element's sites, in the structure's order.", "The formation energy is relative to bcc Ba, tetragonal In, trigonal Te and O₂ molecules.", "The gap of an oxide of Zn, Cd, In or tetravalent Sn in r²SCAN is often half the real one."], "structure": {"cell": {"a": 5.902, "c": 7.222}, "sites": [["Ba", "1a", 0, 0, 0], ["Ba", "2d", "1/3", "2/3", 0.3149], ["In", "2d", "1/3", "2/3", 0.8348], ["Te", "1b", 0, 0, 0.5], ["O", "3e", 0.5, 0, 0], ["O", "6i", 0.1554, 0.8446, 0.6537]], "relaxed_in": "r²SCAN", "before_relaxation": {"source": "a calculated one, made by putting other elements into a structure from the Materials Project or the Crystallography Open Database and relaxing it with the learned potential PET-OMat", "space_group": "P-3m1", "cell": {"a": 5.976, "c": 7.332}, "sites": [["Ba", "1a", 0, 0, 0], ["Ba", "2d", "1/3", "2/3", 0.3163], ["In", "2d", "1/3", "2/3", 0.8364], ["Te", "1b", 0, 0, 0.5], ["O", "3e", 0.5, 0, 0], ["O", "6i", 0.1556, 0.8444, 0.6541]]}}, "values": {"formation_energy_eV_per_atom": -2.276, "energy_above_hull_meV_per_atom": 9, "cohesive_energy_eV_per_atom": 4.86, "band_gap_eV": 0.92, "gap_is_direct": false, "least_direct_gap_eV": 0.94, "density_g_per_cm3": 6.96, "volume_Å3_per_atom": 14.52, "magnetic_order": "none", "formation_energy_with_spin_orbit_eV_per_atom": -2.27, "band_gap_with_spin_orbit_eV": 0.9, "least_direct_gap_with_spin_orbit_eV": 0.93, "dimensions_of_bonding": 3, "is_polar": false, "nearest_neighbours_Å": {"Te–O": 1.94, "In–O": 2.08, "Ba–O": 2.84}, "neighbours": {"Ba1": "12 O (6 at 2.95 and 6 at 2.96 Å) [BaO₁₂ cuboctahedron]", "Ba2": "12 O (3 at 2.84, 6 at 2.96 and 3 at 3.05 Å) [BaO₁₂ cuboctahedron]", "In": "6 O (3 at 2.08 and 3 at 2.24 Å) [InO₆ octahedron]", "Te": "6 O at 1.94 Å [TeO₆ octahedron]", "O1": "2 In at 2.08 Å (180° apart) and 4 Ba (2 at 2.84 and 2 at 2.95 Å)", "O2": "1 Te at 1.94 Å, 1 In at 2.24 Å (Te–O–In 179°) and 4 Ba (3 at 2.96 and 1 at 3.05 Å)"}, "shortest_distances_of_other_pairs_Å": {"Ba–In": 3.47}, "lowest_mixture_of_other_formulas": [{"formula": "Ba3TeO6", "space_group": "P-1", "share_of_atoms": 0.667, "formation_energy_eV_per_atom": -2.497, "structure_is_by_analogy": true}, {"formula": "In2O3", "space_group": "Ia-3", "share_of_atoms": 0.333, "formation_energy_eV_per_atom": -1.851, "structure_is_from": "the Materials Project"}], "energy_above_that_mixture_meV_per_atom": 5}, "notes_on_the_results": {"notes": ["Through its 12 O, Ba1 shares faces with 6 Ba, 6 In and 2 Te, and corners with 12 Ba. Through its 12 O, Ba2 shares faces with 6 Ba, 5 In and 3 Te, and corners with 12 Ba. Through its 6 O, In shares faces with 8 Ba, and corners with 3 In (In–O–In 180°) and 3 Te. Through its 6 O, Te shares faces with 8 Ba, and corners with 6 In.", "The crystal lies 9 meV per atom above another structure of this formula, one built by analogy with a form of Ba₃In₂WO₉, in space group Immm. That structure has a formation energy of −2.285 eV per atom and 14.5 Å³ per atom, and is listed with 30 atoms in its primitive cell. On its own mesh of k-points, that structure's gap is 1.1 eV in r²SCAN.", "No moments survive from a start with parallel spins.", "The band gap is indirect, from A to Γ. The least direct gap lies at Γ."]}, "run_times": {"relaxation_and_ground_state": ["The learned potential PET-MAD, first guess at the structure, which DFT may not use (15 atoms): 16 s on 4 vCPUs (AMD EPYC).", "r²SCAN single point, 3 runs (15 atoms): from 8 s (4×4×4 k-mesh, spin-polarised) to 24 s (240 k-points) on 4 vCPUs, summing to 40 s.", "r²SCAN relaxation (15 atoms, 100 k-points, 5 steps): 29 s on 4 vCPUs (Intel Xeon Platinum 8175M).", "r²SCAN single point with band energies (15 atoms, 135 k-points, bands at 75 k-points): 29 s on 4 vCPUs (Intel Xeon Platinum 8488C).", "r²SCAN single point with band energies (15 atoms, 135 k-points, bands at 6 k-points): 7 s on 16 vCPUs (AMD EPYC).", "r²SCAN+SOC single point with band energies (15 atoms, 72 k-points, bands at 9 k-points): 44 s on 4 vCPUs (Intel Xeon Platinum 8488C).", "Together these used 12 vCPU-minutes."]}}